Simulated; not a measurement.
{"formula": "HfTaIr", "space_group": "Pmmn", "property": "Mössbauer parameters", "of": {"nucleus": "193Ir"}, "method": {"name": "r²SCAN", "program": "dft", "known_error": "These runs use's own PAW data, which differ from the ground state's."}, "notes": ["Spin–orbit coupling is left out, which can move the gradients at and beside Hf, Ta and Ir. In our tests it moved some heavy elements' by next to nothing, and Bi's in Bi₂Se₃ by over half."], "structure": {"origin_choice": 2, "cell": {"a": 3.221, "b": 4.436, "c": 7.62}, "sites": [["Hf", "2a", 0.25, 0.25, 0.1452], ["Ta", "2b", 0.25, 0.75, 0.4923], ["Ir", "2a", 0.25, 0.25, 0.7852]], "relaxed_in": "r²SCAN", "starting_structure": "a calculated one from the Alexandria database"}, "values": {"sites": {"Ir": {"isomer_shift_mm_per_s": 1.8, "quadrupole_splitting_mm_per_s": 4.52, "Vzz_1e21_V_per_m2": 28.7, "asymmetry": 0.35, "Vzz_axis": "along a"}}}, "ground_state": {"method": "r²SCAN", "program": "dft", "energy_above_hull_meV_per_atom": 95, "magnetic_order": "none"}, "notes_on_the_results": {"notes": ["The parameters are for atoms at rest. Velocities are for the γ ray of 73 keV. The splitting has the sign of eQVzz, for the ground level's tabulated quadrupole moment Q of +751 mb (Stone, IAEA, INDC(NDS)-0833, 2021).", "By Löwdin's projections in the DFT code, Ir's d orbitals hold 7.96 electrons, and dxy + dx²−y² − (dxz + dyz)/2 − dz² is +0.03, with z along the axis of Vzz. These counts move charge from anions to cations, so they compare only between sites with like neighbours, and to about 0.03 electron. A positive imbalance makes Vzz more positive, but uneven p orbitals, which aren't counted, often outweigh it.", "The isomer shift is against Ir metal, from the density at the nucleus by a straight line that is fitted to the measured shifts of 7 sites. So few sites make the known error itself unsure, and five of them are complex ions, which we calculated in salts of our own choice."]}, "run_times": {"this_property": ["r²SCAN single point with electric field gradients (6 atoms, 3,648 k-points): 3.8 min on 4 vCPUs (Intel Xeon).", "r²SCAN single point with electric field gradients on a coarser k-mesh as a check (6 atoms, 1,680 k-points): 1.9 min on 4 vCPUs (Intel Xeon).", "r²SCAN single point (6 atoms, 840 k-points): 48 s on 4 vCPUs (Intel Xeon).", "Together these used 26 vCPU-minutes."]}}